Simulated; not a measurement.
{"formula": "Li4SrN2", "space_group": "I4_1/amd", "property": "infrared spectrum", "method": {"name": "r²SCAN, from the harmonic vibrations at Γ and the Born charges", "program": "dft", "known_error": "In our tests of r²SCAN on 200 measured infrared and Raman lines of 41 crystals, half of the frequencies were within 1.6% and nine in ten within 7%, soft ones worst, but no intensity was compared with a measurement."}, "notes": ["Only a few kinds of bond are examined in naming a mode's motion, so it may also stretch others.", "The lines are at their harmonic, transverse frequencies. Stability away from Γ wasn't calculated. Intensities are areas, averaged over directions and for a mole of the formula as it's written. A relative one has the largest as 100, and is null where symmetry forbids the line. Brackets give the direction of the field that is absorbed. Only the main shares of the kinetic energy are given.", "The remaining notes are on the crystal's structure and ground state.", "The gap in r²SCAN is typically 20 to 30% too narrow, by our tests."], "values": {"infrared_active_lines": 9, "strongest_line_cm-1": 346, "its_intensity_km_per_mol": 1198, "total_intensity_km_per_mol": 4309, "highest_polar_longitudinal_frequency_cm-1": 754, "lines": [{"frequency_cm-1": 71, "symmetry": "Eg", "relative_intensity": null, "raman_active": true, "kinetic_energy": "Sr 88%"}, {"frequency_cm-1": 96, "symmetry": "Eu (⊥ c)", "relative_intensity": 0, "raman_active": false, "kinetic_energy": "Li 51%, N 44%"}, {"frequency_cm-1": 140, "symmetry": "B1g", "relative_intensity": null, "raman_active": true, "kinetic_energy": "Sr 87%"}, {"frequency_cm-1": 169, "symmetry": "Eu (⊥ c)", "relative_intensity": 6, "raman_active": false, "kinetic_energy": "Li 43%, Sr 33%, N 24%"}, {"frequency_cm-1": 170, "symmetry": "Eg", "relative_intensity": null, "raman_active": true, "kinetic_energy": "Li 49%, N 46%"}, {"frequency_cm-1": 219, "symmetry": "B2u", "relative_intensity": null, "raman_active": false, "kinetic_energy": "Li 60%, N 40%"}, {"frequency_cm-1": 255, "symmetry": "A2u (∥ c)", "relative_intensity": 52, "raman_active": false, "kinetic_energy": "N 59%, Sr 34%"}, {"frequency_cm-1": 262, "symmetry": "Eg", "relative_intensity": null, "raman_active": true, "kinetic_energy": "N 48%, Li 46%"}, {"frequency_cm-1": 292, "symmetry": "A1g", "relative_intensity": null, "raman_active": true, "kinetic_energy": "Li 77%, N 23%"}, {"frequency_cm-1": 301, "symmetry": "Eg", "relative_intensity": null, "raman_active": true, "kinetic_energy": "Li 75%, N 23%"}, {"frequency_cm-1": 306, "symmetry": "B1g", "relative_intensity": null, "raman_active": true, "kinetic_energy": "Li 77%, N 15%"}, {"frequency_cm-1": 328, "symmetry": "A2u (∥ c)", "relative_intensity": 48, "raman_active": false, "kinetic_energy": "Li 85%"}, {"frequency_cm-1": 346, "symmetry": "Eu (⊥ c)", "relative_intensity": 100, "raman_active": false, "kinetic_energy": "Li 54%, N 46%"}, {"frequency_cm-1": 363, "symmetry": "Eu (⊥ c)", "relative_intensity": 22, "raman_active": false, "kinetic_energy": "Li 86%", "motion": "stretches Li–N"}, {"frequency_cm-1": 367, "symmetry": "Eg", "relative_intensity": null, "raman_active": true, "kinetic_energy": "Li 54%, N 46%"}, {"frequency_cm-1": 389, "symmetry": "B2u", "relative_intensity": null, "raman_active": false, "kinetic_energy": "Li 82%, N 18%"}, {"frequency_cm-1": 446, "symmetry": "A1g", "relative_intensity": null, "raman_active": true, "kinetic_energy": "N 54%, Li 46%", "motion": "stretches Li–N"}, {"frequency_cm-1": 454, "symmetry": "B1g", "relative_intensity": null, "raman_active": true, "kinetic_energy": "N 60%, Li 35%", "motion": "stretches Li–N"}, {"frequency_cm-1": 456, "symmetry": "Eu (⊥ c)", "relative_intensity": 19, "raman_active": false, "kinetic_energy": "Li 76%, N 24%"}, {"frequency_cm-1": 487, "symmetry": "A2u (∥ c)", "relative_intensity": 47, "raman_active": false, "kinetic_energy": "Li 88%", "motion": "stretches Li–N"}, {"frequency_cm-1": 517, "symmetry": "A1g", "relative_intensity": null, "raman_active": true, "kinetic_energy": "Li 76%, N 24%"}, {"frequency_cm-1": 518, "symmetry": "B1g", "relative_intensity": null, "raman_active": true, "kinetic_energy": "Li 82%, N 17%"}, {"frequency_cm-1": 577, "symmetry": "B2u", "relative_intensity": null, "raman_active": false, "kinetic_energy": "Li 58%, N 42%", "motion": "stretches Li–N"}, {"frequency_cm-1": 588, "symmetry": "Eg", "relative_intensity": null, "raman_active": true, "kinetic_energy": "Li 100%", "motion": "stretches Li–N"}, {"frequency_cm-1": 719, "symmetry": "Eg", "relative_intensity": null, "raman_active": true, "kinetic_energy": "Li 71%, N 29%", "motion": "stretches Li–N"}, {"frequency_cm-1": 722, "symmetry": "Eu (⊥ c)", "relative_intensity": 65, "raman_active": false, "kinetic_energy": "Li 71%, N 29%", "motion": "stretches Li–N"}]}, "structure": {"origin_choice": 2, "cell": {"a": 3.797, "c": 26.859}, "sites": [["Li", "8e", 0, 0.25, 0.3029], ["Li", "8e", 0, 0.25, 0.7711], ["Sr", "4a", 0, 0.75, 0.125], ["N", "8e", 0, 0.25, 0.0567]], "relaxed_in": "r²SCAN", "starting_structure": "a calculated one from the Materials Project"}, "ground_state": {"method": "r²SCAN", "program": "dft", "energy_above_hull_meV_per_atom": 0, "magnetic_order": "none"}, "notes_on_the_results": {"notes": ["By symmetry, the optical modes are 3A1g + 4B1g + 7Eg, seen in Raman spectra alone; 3A2u + 6Eu, seen in infrared spectra alone; and 3B2u, seen in neither.", "The Born charges, as means over directions and each element's atoms, are 0.84 for Li, 1.89 for Sr and −2.63 for N. A line's dipole needn't follow from the mean Born charges, since their principal values run from 0.44 to 1.01 for Li."]}, "run_times": {"this_property": ["r²SCAN DFPT Γ-point phonons, permittivity and Born charges with their ground state (14 atoms, 81 k-points, further k-points of its own for the field's response): 2.4 min on 4 vCPUs (AMD EPYC)."]}}